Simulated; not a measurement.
{"formula": "K2Cr2HAsO10", "space_group": "P3_221", "property": "orbital make-up of the electronic states", "method": {"name": "r²SCAN, with Löwdin's projections of the states", "program": "our DFT code", "known_error": "In our tests on 61 crystals, our DFT code and VASP agreed within 0.05 eV on a centre and 1 point on a share nine times in ten, but another choice of orbitals often changes a share by 10 to 60% of itself, and typically moves a centre by 0.1 eV, or by 0.3 for an early metal's d and 0.7 for a metal's p."}, "notes": ["Our DFT code projects the states on free atoms' orbitals, made orthogonal by Löwdin's method, and our own script averages over energy, so counts and shares are approximate.", "A shell's centre is the mean energy of the middle 80% of its filled states, over all its element's atoms, and its marks are the means around their 10% and 90% points. Its count includes its share of the bonds, so a formally empty shell has one too.", "What a shell has below the lowest energy that is counted, as in the 2s bands of N, O and F, is left out, so its count can be short.", "Energies are from the valence-band top, and states are counted down to −12 eV, or −17 for K 3p and As 4s. A shell may have gaps between its marks, so its centre is a mean and needn't be a level. Weight in a distant band can pull a mark far out, and the centre too.", "The shares of the highest filled and the lowest empty state are means over any states that are degenerate with them. Those within 0.3 eV can differ, since a flatter band nearby can outweigh that state.", "The rest of the states lies in shells that aren't named, such as most elements' outer s, or in no orbital, as between the atoms. Most metals' empty p shells aren't projected on, so their neighbours' counts and shares take in part of that weight.", "The remaining notes are on the crystal's structure and ground state.", "In a chromate or an alkali metal's vanadate, the gap in r²SCAN can be too wide, as four were by 15 to 23% in our tests."], "caution": "The crystal's structure or ground state is in some doubt; see the notes after the results.", "structure": {"cell": {"a": 7.653, "c": 14.347}, "sites": [["K", "3a", 0.4463, 0, "2/3"], ["K", "3b", 0.3578, 0, "1/6"], ["Cr", "6c", 0.0122, 0.4308, 0.5933], ["H", "3a", 0.062, 0, "2/3"], ["As", "3b", 0.8698, 0, "1/6"], ["O", "6c", 0.0482, 0.9591, 0.5853], ["O", "6c", 0.0958, 0.5895, 0.1513], ["O", "6c", 0.1407, 0.6109, 0.6647], ["O", "6c", 0.149, 0.3859, 0.0169], ["O", "6c", 0.1844, 0.3663, 0.5356]], "relaxed_in": "r²SCAN", "starting_structure": "a calculated one from the Materials Project"}, "values": {"filled_shells": {"K 3p": {"electrons_per_atom": 6.0, "centre_eV": -10.39, "lower_mark_eV": -10.5, "upper_mark_eV": -10.3}, "Cr 3d": {"electrons_per_atom": 3.9, "centre_eV": -3.31, "lower_mark_eV": -4.1, "upper_mark_eV": -2.4}, "H 1s": {"electrons_per_atom": 0.4, "centre_eV": -7.22, "lower_mark_eV": -9.6, "upper_mark_eV": -4.1}, "As 4s": {"electrons_per_atom": 0.5, "centre_eV": -8.98, "lower_mark_eV": -9.6, "upper_mark_eV": -6.0}, "As 4p": {"electrons_per_atom": 1.2, "centre_eV": -4.92, "lower_mark_eV": -6.7, "upper_mark_eV": -2.2}, "O 2p": {"electrons_per_atom": 4.7, "centre_eV": -2.02, "lower_mark_eV": -4.7, "upper_mark_eV": -0.4}}, "shares_within_0.3_eV_of_the_valence_band_top_percent": {"O 2p": 99, "the rest": 1}, "shares_within_0.3_eV_of_the_conduction_band_bottom_percent": {"Cr 3d": 53, "O 2p": 40, "As 4s": 1, "As 4p": 1, "the rest": 6}, "shares_of_the_highest_filled_state_percent": {"O 2p": 99, "the rest": 1}, "shares_of_the_lowest_empty_state_percent": {"Cr 3d": 50, "O 2p": 39, "As 4s": 3, "H 1s": 1, "the rest": 7}}, "ground_state": {"method": "r²SCAN", "program": "our DFT code", "energy_above_hull_meV_per_atom": 13, "magnetic_order": "none"}, "notes_on_the_results": {"notes": ["The highest energy at which K 3p holds most of the states is −10.27 eV, and the next band begins 0.55 eV above that.", "The remaining notes are on the crystal's structure and ground state.", "Another structure of this formula, a measured one (COD 2014585) in space group P3_1, lies 5 meV per atom below the crystal."]}, "run_times": {"this_property": ["Our DFT code, r²SCAN single point with density of states (48 atoms, 48 k-points, 324-point k-mesh for the density of states): 3.1 min on 16 vCPUs (AMD EPYC)."]}}